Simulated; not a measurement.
{"formula": "Tl3Ce2BiS6", "space_group": "C2/m", "property": "refractive index and optical absorption", "method": {"name": "r²SCAN+rVV10 by independent particles, moved to HSE06's gap, without excitons, local fields, phonons or spin–orbit coupling", "program": "dft", "known_error": "In our test on PbTe, whose gap spin–orbit coupling nearly closes, this method falsely made it a solar cell of 28% efficiency."}, "notes": ["Spin–orbit coupling, which is left out, splits a partly filled f shell, and may change the gap and this spectrum markedly.", "The onsets share the error of HSE06's gap. We have no test on such magnets, and in our tests on 44 magnetic insulators of 3d metals HSE06 missed the measured gap by 0.7 eV on average.", "Coordinates of k are in the reciprocal axes of the conventional cell.", "The remaining notes are on the crystal's structure and ground state.", "r²SCAN leaves the 4f electron of trivalent Ce at the Fermi level, which can make an insulator a metal. A partly filled 4f shell has several states in r²SCAN, and a calculation can end in one that is up to 0.1 eV per atom above the lowest.", "The ground state's two gaps alone don't show whether spin–orbit coupling has inverted the bands.", "Beside the open 4f shell of trivalent Ce, Eu or Yb, the gap in r²SCAN+rVV10 usually opens at the 4f levels, and was 4 to 8 times too narrow in our tests on five oxides.", "With spin–orbit coupling a gap in r²SCAN+rVV10 is usually too narrow, unless the bands are inverted, so it needn't be nearer the real one than the gap without.", "r²SCAN+rVV10 can choose the wrong magnetic order, or give one to a crystal that really has none."], "caution": "Some of these results are doubtful; see the notes after them.", "structure": {"cell": {"a": 7.212, "b": 12.489, "c": 7.755, "beta": 108.06}, "sites": [["Tl", "2a", 0, 0, 0], ["Tl", "4g", 0, 0.3323, 0], ["Ce", "4h", 0, 0.1666, 0.5], ["Bi", "2d", 0, 0.5, 0.5], ["S", "4i", 0.2383, 0, 0.7097], ["S", "8j", 0.235, 0.3342, 0.7076]], "relaxed_in": "r²SCAN+rVV10", "starting_structure": "a calculated one from the Alexandria database"}, "values": {"refractive_index_at_long_wavelengths": 2.52, "electronic_permittivity": 6.36, "refractive_index_at_589_nm": 2.65, "refractive_index_at_589_nm_by_polarisation": {"along b": 2.64, "at 39° from a": 2.64, "at 21° from c": 2.66}, "birefringence_at_long_wavelengths": 0.009, "birefringence_at_589_nm": 0.016, "abbe_number": null, "onset_of_direct_absorption_at_1_per_μm_eV": 3.04, "onset_above_band_gap_eV": 1.21, "onset_of_direct_absorption_at_10_per_μm_eV": 4.34, "direct_absorption_at_589_nm_per_μm": 0, "efficiency_of_an_ideal_solar_cell_0.5_μm_thick_by_direct_absorption_percent": 3.8}, "ground_state": {"method": "r²SCAN+rVV10", "program": "dft", "energy_above_hull_meV_per_atom": 1, "magnetic_order": "antiferromagnetic", "kind_of_order_is_decided_in_this_method": false}, "notes_on_the_results": {"notes": ["Spin–orbit coupling takes much of r²SCAN+rVV10's gap, so this spectrum, which lacks it, may be far from the real one.", "Every transition is moved up by 2.02 eV, which makes the least direct gap 2.46 eV, as in HSE06. The band gap in HSE06 is 1.83 eV, and without phonons nothing is absorbed between the two.", "The transition across r²SCAN+rVV10's least direct gap, at the zone-boundary point k = (0, 1, 0), is forbidden or nearly so: its Kane energy 2|p|²/m is under 0.01 eV. The first transition at that point whose mean Kane energy is 1 eV or more lies 1.77 eV higher.", "Direct absorption that is under 1 per μm, but can still matter in a thick piece, begins at the least direct gap of 2.46 eV.", "Some polarisation reaches 1 per μm at 2.77 eV, and at 3.06 eV all of them do, a spread of 0.29 eV. The first polarisation lies at 7° from c and the last along a, 79° apart.", "Up to 9 eV, the mean ε₂, smoothed by 0.1 eV, has a peak of 14 at 6.1 eV.", "The mean index rises by 0.1076 from 656 to 486 nm, for an Abbe number of 15.3, which doesn't count, since the crystal absorbs at or near those wavelengths.", "Sunlight (AM1.5G) offers 18.9 mA/cm² above the band gap of 1.83 eV, of which a film 500 nm thick on a mirror, with no reflection at its front, absorbs 2.8 by direct transitions. With only the radiative loss of a perfect absorber with that gap, a film's efficiency would be 3.8%. With so indirect a gap a real film also absorbs with a phonon's help, as silicon does, and could be far more efficient. That is as uncertain as the absorption near the edge.", "The shift exceeds the gap that it corrects, so the strength of the absorption near the edge is uncertain. Where that absorption is strong, the index is uncertain too, even at long wavelengths. In a magnet one shift for all transitions is crude, and those within an ion's own shell, which colour many such crystals, are missing. With Tl and Bi, spin–orbit coupling could lower the edge by anything from almost nothing to about 1.2 eV, and no value from this spectrum is corrected for that. If p, d or f levels of Tl and Bi form a band edge, spin–orbit coupling mixes them, which can brighten a weak or forbidden transition, though not one that parity forbids, and can shrink the spread between polarisations. r²SCAN+rVV10 misplaces the f levels of Ce, so the transitions from or to them are unreliable.", "The remaining notes are on the crystal's structure and ground state.", "The magnetic order is undecided, since the lowest states are too close to rank with confidence.", "The gap depends on the order: in r²SCAN+rVV10 and on the same k-points, another state, with a net moment of 2.0 μB per formula unit, has a gap that is 0.07 eV narrower."]}, "run_times": {"this_property": ["HSE06 single point with band energies, with its SCF unconverged (12 atoms, 3×3×3 k-mesh, bands at 6 k-points, spin-polarised): 92 s on 16 vCPUs (Intel Xeon).", "HSE06 single point with band energies (12 atoms, 3×3×3 k-mesh, bands at 6 k-points, spin-polarised): 7.5 min on 16 vCPUs (Intel Xeon).", "r²SCAN+rVV10 single point with independent-particle optics, 2 runs (12 atoms, 5×5×5 k-mesh, spin-polarised): 2.6 min (1 k-point for the optics, 40 empty bands) and 16 min (84 empty bands, k·p interpolation between the k-points) on 16 vCPUs (Intel Xeon).", "Together these used 7.4 vCPU-hours."]}}